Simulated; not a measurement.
{"formula": "Ca2CoTe4O10Cl2", "space_group": "P-1", "property": "electric field gradients and quadrupole couplings", "method": {"name": "r²SCAN+U (U = 2.3 eV on Co)", "program": "dft", "known_error": "In our tests on 74 crystals, none a known magnet or with a U, 83 quadrupole couplings lay typically 10% from the measured ones, but small ones can be far off, and in four salts with nearly degenerate d orbitals Fe's Mössbauer splittings were mostly 1.6 to 3 times too large."}, "notes": ["The gradients are for atoms at rest. Vzz is the tensor's principal value of largest size. A coupling is the size of eQVzz/h, for the isotope's tabulated quadrupole moment Q (Stone, IAEA, INDC(NDS)-0833, 2021). A site's number counts its element's sites in the structure's order.", "Spin–orbit coupling is left out, which can move the gradients at and beside Te. In our tests it moved some heavy elements' by next to nothing, and Bi's in Bi₂Se₃ by over half.", "The gradients are those of the magnetic state, whose order, uneven filling of the orbitals or slight distortion can give a site a gradient or an asymmetry that the structure's symmetry forbids. Where it makes a site's atoms differ, the largest is given. An NQR line leaves out the hyperfine field of that order, which would split it.", "The remaining notes are on the crystal's structure and ground state.", "In our tests on oxides, the gap in r²SCAN with a U missed measured ones by 0.5 eV on average, and was about as often too wide as too narrow.", "r²SCAN+U can choose the wrong magnetic order, or give one to a crystal that really has none."], "caution": "The crystal's structure or ground state is in some doubt; see the notes after the results.", "values": {"sites": {"Ca": {"Vzz_1e21_V_per_m2": 2.81, "asymmetry": 0.72, "isotope": "43Ca", "quadrupole_coupling_size_MHz": 2.77, "highest_NQR_line_MHz": 0.561}, "Co": {"Vzz_1e21_V_per_m2": -9.01, "asymmetry": 0.63, "isotope": "59Co", "quadrupole_coupling_size_MHz": 91.5, "highest_NQR_line_MHz": 18.8}, "Te1": {"Vzz_1e21_V_per_m2": -54.5, "asymmetry": 0.51}, "Te2": {"Vzz_1e21_V_per_m2": -48.3, "asymmetry": 0.48}, "Cl": {"Vzz_1e21_V_per_m2": 4.17, "asymmetry": 0.65, "Vzz_axis": "towards a neighbouring Co", "isotope": "35Cl", "quadrupole_coupling_size_MHz": 8.24, "highest_NQR_line_MHz": 4.4}, "O1": {"Vzz_1e21_V_per_m2": 11.2, "asymmetry": 0.33, "isotope": "17O", "quadrupole_coupling_size_MHz": 6.93, "highest_NQR_line_MHz": 2.04}, "O2": {"Vzz_1e21_V_per_m2": 11.8, "asymmetry": 0.04, "isotope": "17O", "quadrupole_coupling_size_MHz": 7.29, "highest_NQR_line_MHz": 2.19}, "O3": {"Vzz_1e21_V_per_m2": 10.5, "asymmetry": 0.7, "isotope": "17O", "quadrupole_coupling_size_MHz": 6.48, "highest_NQR_line_MHz": 1.8}, "O4": {"Vzz_1e21_V_per_m2": 9.97, "asymmetry": 0.18, "isotope": "17O", "quadrupole_coupling_size_MHz": 6.17, "highest_NQR_line_MHz": 1.84}, "O5": {"Vzz_1e21_V_per_m2": 9.37, "asymmetry": 0.76, "isotope": "17O", "quadrupole_coupling_size_MHz": 5.8, "highest_NQR_line_MHz": 1.6}}}, "structure": {"cell": {"a": 5.512, "b": 7.192, "c": 8.796, "alpha": 70.18, "beta": 79.49, "gamma": 77.34}, "sites": [["Ca", "2i", 0.1681, 0.1002, 0.6044], ["Co", "1a", 0, 0, 0], ["Te", "2i", 0.3901, 0.5837, 0.6479], ["Te", "2i", 0.3906, 0.1815, 0.1139], ["Cl", "2i", 0.1061, 0.6283, 0.1499], ["O", "2i", 0.1142, 0.0531, 0.1853], ["O", "2i", 0.1658, 0.7964, 0.5412], ["O", "2i", 0.3335, 0.3986, 0.5253], ["O", "2i", 0.3515, 0.0431, 0.8693], ["O", "2i", 0.449, 0.179, 0.3263]], "relaxed_in": "r²SCAN+U (U = 2.3 eV on Co)", "starting_structure": "a calculated one from the Open Quantum Materials Database"}, "ground_state": {"method": "r²SCAN+U", "program": "dft", "energy_above_hull_meV_per_atom": 0, "magnetic_order": "antiferromagnetic"}, "notes_on_the_results": {"notes": ["By Löwdin's projections, Cl's p orbital along the axis of Vzz holds 1.84 electrons, and the two across it 1.91 each on average. These counts move charge from anions to cations, so they compare only between sites with like neighbours, and to about 0.03 electron. In our tests an imbalance of under 0.2 electron followed the gradient poorly.", "The remaining notes are on the crystal's structure and ground state.", "The electrons with a U may settle in several states, and this is the lowest that a search found in this cell."]}, "run_times": {"this_property": ["r²SCAN+U single point with electric field gradients (38 atoms, 60 k-points, spin-polarised): 1.8 min on 16 vCPUs (Intel Xeon).", "r²SCAN+U single point (38 atoms, 60 k-points, spin-polarised): 5.4 min on 16 vCPUs (Intel Xeon).", "Together these used 1.9 vCPU-hours."]}}